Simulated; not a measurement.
{"formula": "RbSmMo2O8", "space_group": "Pbcn", "property": "Bader charges", "method": {"name": "r²SCAN, with Bader's analysis of the density", "program": "our DFT code", "known_error": "In our tests on ten compounds of lanthanides with 4f in the core, our DFT code's charge on the lanthanide was 0.03 to 0.08 e higher than VASP's, and no other element's differed by more."}, "notes": ["Sites are numbered by element in the order of the structure's list, and are given only where an element's atoms differ by 0.05 e or more.", "A Bader charge is not an oxidation state: in a salt it's usually smaller, and in an alloy it also counts how the atoms share the space.", "Our own script averages the atoms' charges, and gives any maximum of the density on a bond between two like atoms of a non-metal or metalloid to those atoms.", "The remaining notes are on the crystal's structure and ground state.", "Sm is calculated as trivalent, with its 4f electrons held in the core, so their moment and levels are left out. Its PAW file is pslibrary's, regenerated with an added f projector that was set by agreement with VASP.", "Sm's empty 4f level may really lie below the conduction band, and narrow the gap.", "The gap in r²SCAN is usually too narrow, unless a real 4f level lies inside it."], "caution": "The crystal's structure or ground state is in some doubt; see the notes after the results.", "structure": {"cell": {"a": 5.142, "b": 19.161, "c": 8.147}, "sites": [["Rb", "4c", 0, 0.2282, 0.25], ["Sm", "4c", 0, 0.9945, 0.25], ["Mo", "8d", 0.0208, 0.4011, 0.5134], ["O", "8d", 0.1017, 0.3174, 0.9783], ["O", "8d", 0.2253, 0.4037, 0.3393], ["O", "8d", 0.2473, 0.4641, 0.0019], ["O", "8d", 0.2369, 0.41, 0.6834]], "relaxed_in": "r²SCAN", "starting_structure": "a measured one from the Crystallography Open Database"}, "values": {"mean_charges_e": {"Rb": 0.91, "Sm": 2.31, "Mo": 2.74, "O": -1.09}, "charges_of_unlike_sites_e": {"O1": -0.97, "O2": -1.07, "O3": -1.2, "O4": -1.11}, "mean_basin_volumes_Å3": {"Rb": 27.1, "Sm": 14.8, "Mo": 10.1, "O": 16.3}}, "ground_state": {"method": "r²SCAN", "program": "our DFT code", "energy_above_hull_meV_per_atom": 0, "magnetic_order_without_4f_moments": "none"}, "notes_on_the_results": {"notes": ["The basins leave out 4% of the cell, where the density is under 0.001 electrons per bohr³.", "The remaining notes are on the crystal's structure and ground state.", "Learned potentials relaxed some other structures of this formula and put them higher, and DFT didn't calculate them, so one may still be lower."]}, "run_times": {"this_property": ["Our DFT code, r²SCAN single point with Bader charges (48 atoms, 48 k-points): 44 s on 16 vCPUs (AMD EPYC)."]}}